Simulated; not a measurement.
{"formula": "YHf4Ru5", "space_group": "P4/mmm", "property": "electric field gradients and quadrupole couplings", "method": {"name": "r²SCAN", "program": "dft", "known_error": "In our tests on 74 crystals, 83 quadrupole couplings of various elements lay typically 10% from the measured ones, and within 25% four times in five, though small ones can be far off."}, "notes": ["Spin–orbit coupling is left out, which can move the gradients at and beside Hf. In our tests it moved some heavy elements' by next to nothing, and Bi's in Bi₂Se₃ by over half."], "caution": "Some of these results are doubtful; see the notes after them.", "values": {"sites": null}, "structure": {"cell": {"a": 3.253, "c": 16.431}, "sites": [["Y", "1a", 0, 0, 0], ["Hf", "2g", 0, 0, 0.2039], ["Hf", "2g", 0, 0, 0.4015], ["Ru", "1d", 0.5, 0.5, 0.5], ["Ru", "2h", 0.5, 0.5, 0.1137], ["Ru", "2h", 0.5, 0.5, 0.306]], "relaxed_in": "r²SCAN", "starting_structure": "a calculated one from the Open Quantum Materials Database"}, "ground_state": {"method": "r²SCAN", "program": "dft", "energy_above_hull_meV_per_atom": 0, "magnetic_order": "none"}, "notes_on_the_results": {"notes": ["The gradients are for atoms at rest. Vzz is the tensor's principal value of largest size, in 10²¹ V/m², and η its asymmetry. C_Q is the size of eQVzz/h, for ¹⁷⁷Hf, which has spin 7/2 and Q = +3370 mb (Stone, IAEA, INDC(NDS)-0833, 2021). A site's number counts its element's sites in the structure's order. None is given as a value, since a gradient at Hf didn't settle.", "At Hf1, Vzz = +1.40 along c and η = 0, so ¹⁷⁷Hf has C_Q = 114 MHz and its highest NQR line at 24.5 MHz. A coarser mesh of k-points changes it by 10%.", "The gradient at Hf2 didn't settle, since its Vzz of about +0.43 changes by 0.12 on a coarser mesh of k-points.", "Vzz at other sites: Y −3.01, Ru1 −1.72, Ru2 +3.36, Ru3 −1.49.", "At another element's site that isn't called unsure, a coarser mesh of k-points may change the gradient by up to a quarter, or by 0.04 × 10²¹ V/m² where it is small."]}, "run_times": {"this_property": ["r²SCAN single point with electric field gradients, 2 runs (10 atoms): 9 s (1,176 k-points) and 14 s (2,352 k-points) on 16 vCPUs (AMD EPYC)."]}}